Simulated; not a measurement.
{"material": "amorphous SiO₂/largely crystalline HfO₂ with an oxide layer of 50% B and 50% Ce", "family": "dipole layers between amorphous silica and largely crystalline hafnia", "design": {"dopant": "B", "codopant": "Ce", "share": 50}, "added_cations_1e14_per_cm2": {"B": 3.63, "Ce": 3.63}, "method": "Learned potentials made this structure. NEP89 quenched the two films, and PET-MAD relaxed them, and then, with every mass set to 25 u, melted the middle of the stack at 5000 K, held it at 3200 K for 4.5 ps, cooled it to 1400 K in 9 ps and then to 100 K, and relaxed it. r²SCAN at 500 eV (PAW, Γ point, dipole correction) then relaxed it for up to 12 steps, towards 0.12 eV/Å. Atoms tagged 0 stayed where the potentials put them, and those tagged 2 moved as one body. The undoped stacks' and crystalline oxides' values were calculated beforehand in the DFT code, with the same PAW files. A threshold shift is the vacuum step of a blank, which is the same stack with a layer of HfO₂, less this stack's.", "check_against_measurements": "This method missed its check: for six elements, differences between mean shifts were 0.32 V off, where 0.25 was allowed and predicting no change gives 0.44. That supports a large change's direction, and not its size. The other quantities are unchecked. No measured shift was compared for B. No measured shift was compared for Ce.", "limits": "There is no silicon channel, gate metal or fixed charge, and the layer was put at the interface by hand. The potentials have no explicit long-range electrostatics. PET-MAD's energies favour large dipoles more than r²SCAN's do, so it probably exaggerates differences between layers. The slab's free faces can set its gap. The melt's height is fixed by an assumed volume for each oxide, which the added thickness mostly repeats.", "note": "This is one small glass. Its step scatters from glass to glass by 0.6 to 1.2 V, depending on the layer, so only the mean of many is a prediction. A state's shares are as the DFT code divides it among the atoms, and another division would give other shares.", "zero_of_the_shifts": "The blank only adds HfO₂ to HfO₂, which should shift nothing, yet its vacuum step lies 0.26 ± 0.05 V from that of the stack with no layer, for an unknown cause. So the zero of these shifts is unsure by about that much, and those from the blank were mostly more negative than the measured ones.", "threshold_shift_of_all_cells_V": {"mean": -0.518, "standard_error": 0.064, "cells": 124, "mean_from_the_stack_with_no_layer": -0.257}, "r2SCAN": {"vacuum_step_hafnia_less_silica_eV": -0.933, "slab_gap_eV": 1.507, "highest_filled_state_shares": {"O": 0.94, "Si": 0.01, "Hf": 0.02, "B": 0.01, "Ce": 0.02}, "lowest_empty_state_shares": {"O": 0.04, "Si": 0.0, "Hf": 0.0, "B": 0.0, "Ce": 0.95}, "threshold_shift_V": -0.484, "largest_force_left_eV_per_angstrom": 0.118, "dopants": {"B": {"effective_coordination_number": 3.41, "oxygen_bond_angstrom": 1.424, "share_of_its_oxygens_on_Si": 0.31, "share_of_its_oxygens_on_Hf": 0.54}, "Ce": {"effective_coordination_number": 5.29, "oxygen_bond_angstrom": 2.243, "share_of_its_oxygens_on_Si": 0.75, "share_of_its_oxygens_on_Hf": 0.25}}, "Si_O_Si_bridges": 38, "oxygens_on_one_Si": 21, "O_O_bonds": 0}, "structure_from_the_learned_potentials": {"cell_angstrom": [10.5, 10.5, 29.0], "elements": "O O O O O O Si O O O O O Si Si O O Si O O Si O O Si Si O O O Si O Si Si O O O O O Si O O O Si O O Si Si Si O Si Si Si Si Si O O Si Si O O O O O Si O O Si O O O O O O O Hf O Hf Hf O Hf Hf Hf O Hf O O O O O O O Hf Hf O Hf Hf O O O O Hf O O O Hf O O O O Hf O O O O O Hf O O O Hf Hf Hf O Hf O O O Hf Hf O O O O O O O O O O Hf Hf O O O Hf O O O O O O B O Ce O O O O O B Ce B Ce O Ce O B O", "tags": "1101110100001111010000111111010101100110101000101111100111111001100000012111212122221221212121112122112121121112211121111222212211221222212111221111111111111111111111", "positions_angstrom": [[9.378, 3.98, 11.027], [5.172, 9.455, 20.225], [5.738, 10.232, 6.308], [4.417, 3.482, 12.528], [8.532, 3.865, 16.879], [4.698, 2.177, 10.156], [6.43, 6.566, 7.537], [9.71, 5.547, 13.141], [1.25, 0.537, 7.422], [0.655, 1.933, 5.301], [3.642, 8.702, 6.747], [6.142, 5.999, 9.058], [4.84, 2.787, 13.953], [4.806, 6.277, 9.949], [10.064, 1.294, 9.085], [2.308, 8.195, 11.475], [0.728, 7.141, 7.938], [2.223, 1.832, 9.488], [9.621, 7.134, 5.391], [8.644, 1.46, 8.276], [10.139, 5.967, 7.695], [3.02, 0.403, 5.629], [4.988, 3.544, 10.993], [9.06, 0.699, 12.32], [5.994, 7.222, 13.711], [8.066, 1.953, 11.989], [10.404, 7.846, 12.058], [0.006, 4.598, 12.042], [0.461, 9.756, 5.196], [4.539, 7.228, 13.004], [0.999, 1.764, 8.458], [4.22, 4.789, 10.247], [2.16, 6.698, 7.285], [0.871, 7.456, 9.497], [6.589, 3.84, 11.053], [4.944, 6.432, 6.822], [1.363, 0.512, 5.805], [7.873, 2.472, 9.304], [4.3, 8.86, 12.803], [7.773, 0.113, 8.05], [3.652, 1.048, 9.627], [8.379, 9.39, 5.879], [8.545, 7.9, 13.931], [7.14, 9.61, 6.936], [4.124, 10.233, 6.686], [3.674, 7.267, 7.457], [2.24, 10.479, 13.098], [10.28, 2.947, 6.286], [1.046, 7.275, 11.079], [9.169, 7.03, 12.728], [4.78, 7.37, 17.073], [8.012, 3.077, 10.82], [0.942, 3.619, 12.929], [0.056, 8.493, 7.342], [9.87, 8.713, 5.889], [3.013, 9.55, 12.047], [7.353, 1.451, 14.971], [1.051, 5.648, 11.312], [0.077, 1.154, 12.044], [8.398, 9.963, 11.527], [8.712, 9.488, 19.707], [9.252, 5.818, 6.339], [8.962, 2.128, 6.824], [5.045, 6.947, 11.403], [10.012, 3.153, 16.671], [9.746, 4.379, 5.695], [3.961, 7.389, 9.053], [6.796, 8.162, 7.6], [7.65, 5.815, 6.744], [4.055, 0.388, 8.18], [0.745, 3.134, 7.602], [3.576, 10.386, 10.752], [5.176, 6.684, 22.274], [7.998, 7.015, 11.6], [5.104, 0.963, 18.16], [8.897, 5.772, 18.285], [5.175, 2.8, 23.747], [6.82, 8.565, 19.678], [3.425, 4.096, 23.377], [1.81, 0.621, 18.377], [1.676, 2.801, 23.75], [6.926, 9.347, 23.375], [10.426, 0.317, 21.989], [6.925, 2.846, 21.793], [1.52, 1.73, 20.111], [5.178, 8.052, 23.745], [5.175, 10.493, 23.799], [6.25, 2.757, 17.847], [3.423, 2.846, 21.792], [1.865, 5.847, 18.393], [3.425, 9.347, 23.375], [3.397, 7.482, 17.961], [6.923, 4.096, 23.377], [10.458, 3.191, 19.701], [5.674, 3.748, 14.92], [5.26, 4.347, 20.426], [3.425, 0.318, 21.985], [8.612, 1.773, 19.924], [8.673, 6.683, 22.275], [10.429, 8.097, 21.789], [0.096, 9.956, 18.134], [1.678, 4.327, 19.849], [10.426, 9.344, 23.376], [10.382, 2.058, 17.956], [3.426, 5.569, 21.988], [0.049, 7.041, 18.168], [0.106, 4.517, 17.959], [1.675, 6.682, 22.273], [2.119, 0.982, 16.119], [3.33, 2.494, 14.691], [5.071, 5.899, 16.461], [8.676, 8.052, 23.746], [8.675, 10.493, 23.804], [6.909, 3.303, 19.721], [3.265, 2.206, 18.239], [0.731, 3.556, 15.647], [10.426, 2.844, 21.795], [8.804, 0.406, 18.256], [0.009, 8.442, 19.629], [3.49, 3.352, 19.807], [5.02, 8.459, 15.903], [5.176, 1.433, 22.274], [3.426, 8.096, 21.79], [1.675, 5.242, 23.8], [5.175, 5.242, 23.802], [6.508, 4.501, 16.598], [1.675, 1.433, 22.277], [8.677, 2.802, 23.75], [6.671, 9.897, 14.001], [6.499, 5.166, 18.666], [8.672, 5.242, 23.803], [6.924, 5.569, 21.987], [1.77, 7.043, 20.092], [6.929, 8.097, 21.789], [1.675, 8.051, 23.744], [6.928, 0.321, 21.987], [1.676, 10.492, 23.802], [3.466, 8.565, 19.73], [10.424, 4.096, 23.379], [8.739, 4.309, 19.775], [5.181, 6.776, 20.113], [8.589, 7.003, 19.946], [8.677, 1.434, 22.278], [10.423, 5.569, 21.989], [2.094, 5.778, 16.36], [5.456, 1.355, 13.554], [3.552, 10.132, 18.314], [6.812, 10.393, 18.346], [3.889, 5.122, 18.796], [8.624, 0.832, 15.253], [9.614, 1.839, 15.645], [7.154, 8.261, 15.618], [4.569, 1.119, 16.201], [5.204, 1.829, 20.087], [1.723, 9.581, 19.914], [8.499, 10.271, 16.254], [3.354, 6.326, 13.536], [6.48, 0.743, 14.228], [0.912, 1.444, 13.997], [5.19, 5.466, 19.484], [2.167, 4.85, 14.636], [6.129, 7.802, 17.967], [6.861, 8.679, 12.131], [7.854, 6.274, 16.579], [3.353, 1.464, 15.772], [9.253, 0.364, 13.941]]}, "structure_after_r2SCAN": {"cell_angstrom": [10.5, 10.5, 29.0], "elements": "O O O O O O Si O O O O O Si Si O O Si O O Si O O Si Si O O O Si O Si Si O O O O O Si O O O Si O O Si Si Si O Si Si Si Si Si O O Si Si O O O O O Si O O Si O O O O O O O Hf O Hf Hf O Hf Hf Hf O Hf O O O O O O O Hf Hf O Hf Hf O O O O Hf O O O Hf O O O O Hf O O O O O Hf O O O Hf Hf Hf O Hf O O O Hf Hf O O O O O O O O O O Hf Hf O O O Hf O O O O O O B O Ce O O O O O B Ce B Ce O Ce O B O", "tags": "1101110100001111010000111111010101100110101000101111100111111001100000012111212122221221212121112122112121121112211121111222212211221222212111221111111111111111111111", "positions_angstrom": [[9.303, 3.976, 10.995], [5.02, 9.352, 19.909], [5.738, 10.232, 6.308], [4.252, 3.432, 12.365], [8.414, 3.854, 16.506], [4.719, 2.14, 10.065], [6.43, 6.566, 7.537], [9.766, 5.492, 13.129], [1.25, 0.537, 7.422], [0.655, 1.933, 5.301], [3.642, 8.702, 6.747], [6.142, 5.999, 9.058], [4.692, 2.636, 13.723], [4.78, 6.236, 9.905], [10.057, 1.301, 9.077], [2.358, 8.111, 11.393], [0.728, 7.141, 7.938], [2.213, 1.814, 9.495], [9.621, 7.134, 5.391], [8.644, 1.46, 8.276], [10.139, 5.967, 7.695], [3.02, 0.403, 5.629], [4.934, 3.519, 10.882], [9.04, 0.596, 12.07], [6.038, 7.122, 13.592], [8.025, 1.847, 11.807], [10.474, 7.805, 12.098], [-0.015, 4.558, 11.964], [0.461, 9.756, 5.196], [4.555, 7.177, 12.951], [0.999, 1.764, 8.458], [4.172, 4.749, 10.113], [2.16, 6.698, 7.285], [0.831, 7.478, 9.488], [6.528, 3.817, 11.03], [4.944, 6.432, 6.822], [1.363, 0.512, 5.805], [7.84, 2.516, 9.221], [4.329, 8.795, 12.718], [7.773, 0.113, 8.05], [3.638, 1.024, 9.612], [8.379, 9.39, 5.879], [8.524, 7.867, 13.843], [7.14, 9.61, 6.936], [4.124, 10.233, 6.686], [3.674, 7.267, 7.457], [2.209, 10.363, 13.007], [10.28, 2.947, 6.286], [1.057, 7.237, 11.052], [9.222, 6.975, 12.715], [4.576, 7.239, 16.734], [7.954, 3.069, 10.752], [0.928, 3.527, 12.765], [0.056, 8.493, 7.342], [9.87, 8.713, 5.889], [3.035, 9.473, 11.977], [7.26, 1.421, 14.61], [1.022, 5.603, 11.219], [0.056, 1.047, 11.806], [8.4, 9.858, 11.263], [8.542, 9.392, 19.42], [9.252, 5.818, 6.339], [8.962, 2.128, 6.824], [5.062, 6.852, 11.359], [9.91, 3.123, 16.371], [9.746, 4.379, 5.695], [3.961, 7.389, 9.053], [6.796, 8.162, 7.6], [7.65, 5.815, 6.744], [4.055, 0.388, 8.18], [0.745, 3.134, 7.602], [3.589, 10.342, 10.706], [4.996, 6.583, 21.947], [8.117, 6.897, 11.516], [4.975, 0.836, 17.876], [8.747, 5.696, 17.961], [4.995, 2.699, 23.42], [6.653, 8.44, 19.36], [3.245, 3.995, 23.05], [1.663, 0.503, 18.066], [1.496, 2.7, 23.423], [6.747, 9.246, 23.048], [10.246, 0.216, 21.662], [6.746, 2.745, 21.466], [1.368, 1.654, 19.772], [4.998, 7.951, 23.418], [4.995, 10.391, 23.472], [6.178, 2.616, 17.54], [3.244, 2.744, 21.465], [1.698, 5.764, 18.107], [3.246, 9.246, 23.048], [3.213, 7.378, 17.645], [6.743, 3.995, 23.05], [10.294, 3.103, 19.39], [5.483, 3.605, 14.7], [5.064, 4.247, 20.122], [3.246, 0.217, 21.658], [8.438, 1.676, 19.638], [8.494, 6.581, 21.948], [10.249, 7.996, 21.462], [-0.08, 9.876, 17.838], [1.499, 4.244, 19.551], [10.246, 9.243, 23.049], [10.172, 1.979, 17.641], [3.247, 5.468, 21.661], [-0.124, 6.953, 17.875], [-0.041, 4.419, 17.636], [1.495, 6.581, 21.946], [2.007, 0.812, 15.878], [3.197, 2.303, 14.446], [4.837, 5.748, 16.152], [8.496, 7.95, 23.419], [8.495, 10.392, 23.477], [6.734, 3.226, 19.427], [3.136, 2.098, 17.906], [0.748, 3.425, 15.445], [10.247, 2.743, 21.468], [8.633, 0.335, 17.996], [-0.152, 8.366, 19.322], [3.302, 3.242, 19.487], [4.799, 8.312, 15.545], [4.997, 1.332, 21.948], [3.247, 7.994, 21.463], [1.495, 5.141, 23.473], [4.995, 5.141, 23.475], [6.369, 4.411, 16.321], [1.496, 1.331, 21.95], [8.497, 2.701, 23.423], [6.624, 9.833, 13.708], [6.286, 5.055, 18.348], [8.492, 5.141, 23.476], [6.744, 5.467, 21.66], [1.598, 6.96, 19.778], [6.749, 7.996, 21.462], [1.495, 7.95, 23.417], [6.748, 0.219, 21.66], [1.497, 10.391, 23.476], [3.313, 8.46, 19.417], [10.245, 3.995, 23.052], [8.57, 4.213, 19.424], [4.988, 6.67, 19.785], [8.382, 6.902, 19.612], [8.498, 1.333, 21.951], [10.243, 5.468, 21.662], [1.854, 5.788, 16.062], [5.343, 1.251, 13.237], [3.408, 10.028, 18.022], [6.663, 10.214, 17.989], [3.696, 5.008, 18.471], [8.532, 0.826, 14.938], [9.505, 1.867, 15.276], [7.003, 8.276, 15.441], [4.464, 0.938, 15.906], [5.042, 1.729, 19.763], [1.563, 9.488, 19.6], [8.374, 10.316, 15.976], [3.348, 6.274, 13.419], [6.405, 0.675, 13.894], [0.834, 1.37, 13.782], [4.992, 5.353, 19.168], [2.219, 4.728, 14.476], [5.907, 7.706, 17.629], [6.903, 8.536, 11.915], [7.663, 6.247, 16.321], [3.238, 1.276, 15.508], [9.184, 0.271, 13.685]]}, "run_times": ["melt and quench of 2 cells with the learned potential PET-MAD, 64 runs (166 atoms): 3,548 to 6,232 s each on 4 vCPUs (AMD EPYC, Intel Xeon).", "r²SCAN relaxation, 127 runs (166 atoms): 503 to 9,206 s each on 16 vCPUs (AMD EPYC, Intel Xeon).", "HSE06 single point, 4 runs (166 atoms): 653 to 1,732 s each on 16 vCPUs (AMD EPYC, Intel Xeon)."]}